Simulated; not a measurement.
{"formula": "NiMnNp2S5", "space_group": "Cmc2_1", "property": "plasma frequency and Fermi velocity", "method": {"name": "r²SCAN", "program": "The DFT code and BoltzTraP2 26.3.1", "known_error": "In our tests on 28 metals, its plasma frequencies missed the measured ones by 13% in the median and were mostly too high, most of all in the magnets Fe and FeSn, at 1.7 and 2.6 times the measured."}, "notes": ["BoltzTraP2 interpolated the bands from 283 irreducible k-points. The sums over the Fermi surface are at 300 K, without spin–orbit coupling. The plasma frequency is Drude's, unscreened. All electrons are taken to have one mean free path λ, which isn't calculated. Correlations that make electrons heavier are left out.", "In reality an actinide's 5f bands are much changed by spin–orbit coupling and by correlation, which are left out, so these figures are only a rough guide wherever those bands reach the Fermi level.", "These are the figures of the magnetic order that is given, and can change much with that order.", "The remaining notes are on the crystal's structure and ground state.", "A partly filled 5f shell has several states in r²SCAN, and a calculation can end in one that is up to 0.1 eV per atom above the lowest, with another gap and another ranking of the magnetic orders.", "The ground state's moments on neptunium are the spins alone, without the orbital moments that spin–orbit coupling brings. The real moments on neptunium, and their order, may be quite different, or they may vanish.", "r²SCAN puts the filled 5f levels of neptunium too high and the empty ones too low, which can close a gap, and then makes its magnetic order unreliable.", "Without a U, r²SCAN can turn an insulating sulfide or selenide with moments into a metal, as r²SCAN did GaV₄S₈ in our tests, though most such metals had no gap in HSE06 either.", "r²SCAN can give a metal moments that are too large, or that the real one lacks, and can choose the wrong order."], "caution": "Some of these results are doubtful; see the notes after them.", "structure": {"cell": {"a": 3.821, "b": 15.985, "c": 11.428}, "sites": [["Ni", "4a", 0, 0.0659, 0], ["Mn", "4a", 0, 0.3198, 0.4085], ["Np", "4a", 0, 0.3755, 0.7412], ["Np", "4a", 0, 0.3834, 0.0974], ["S", "4a", 0, 0.0023, 0.1727], ["S", "4a", 0, 0.1625, 0.4217], ["S", "4a", 0, 0.194, 0.7604], ["S", "4a", 0, 0.1933, 0.0794], ["S", "4a", 0, 0.4804, 0.4123]], "relaxed_in": "r²SCAN", "starting_structure": "a calculated one from the Alexandria database"}, "values": {"plasma_frequency_eV": 0.51, "rms_fermi_velocity_1e5_m_per_s": 0.79, "resistivity_times_mean_free_path_1e-16_ohm_m2": 166, "lowest_plasma_frequency_eV": 0.43, "highest_plasma_frequency_eV": 0.62, "resistivity_times_mean_free_path_along_best_axis_1e-16_ohm_m2": 113, "resistivity_times_mean_free_path_along_worst_axis_1e-16_ohm_m2": 236, "spin_polarisation_of_current_percent": 100}, "ground_state": {"method": "r²SCAN", "program": "dft", "energy_above_hull_meV_per_atom": 53, "magnetic_order": "ferrimagnetic", "kind_of_order_is_decided_in_this_method": false}, "notes_on_the_results": {"notes": ["The plasma frequency is 0.62 eV along a, 0.46 along c and 0.43 along b, with a root mean square of 0.51.", "The resistivity times λ is 113 × 10⁻¹⁶ Ω m² along a, 200 along c and 236 along b, with a harmonic mean of 166.", "The mean plasma frequency is 0.51 eV for the majority spin and 0.00 eV for the minority spin, which add in squares. In these sums the two spins have 0.32 and 0.00 states per eV and atom. With one relaxation time, the current's spin polarisation is 100%, in favour of the majority spin.", "In this method it has few carriers, whose number rests on a slight overlap of the bands, so these figures are only rough.", "The remaining notes are on the crystal's structure and ground state.", "The magnetic order is undecided, since the lowest states are too close to rank with confidence.", "Spin–orbit coupling takes the ground state's density of states at the Fermi level from 0.30 to 0.58 per eV per atom. So large a change may come from a sharp peak, and is then unreliable."]}, "run_times": {"this_property": ["r²SCAN single point with band energies, 5 runs (18 atoms, 324 k-points, spin-polarised): from 11 min (bands at 134 k-points) to 29 min (bands at 283 k-points) on 16 vCPUs, summing to 99 min.", "BoltzTraP2, band interpolation and Boltzmann transport, 3 runs (18 atoms, 14 bands): from 3 s (134 irreducible k-points) to 4 s (50 irreducible k-points) on 4 vCPUs, summing to 10 s.", "Together these used 26 vCPU-hours."]}}